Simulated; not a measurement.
{"formula": "Sc8Pd2Pt", "space_group": "C2/m", "property": "relaxed structure and formation energy", "method": {"name": "r²SCAN", "program": "dft", "known_error": "On alloys and other crystals with few anions or none in our tests, it missed measured formation enthalpies by 0.05 eV per atom and volumes by 1.5% on average. Its competing phases and elements may have used any of our builds. Put on one zero, their energies agreed within 0.13 meV per atom in nine of ten, but about one magnetic run in fifty ended in another state."}, "notes": ["A learned potential took the relaxation's first steps, and DFT finished it. No distortion of lower symmetry was looked for, except any that an order of spins or orbitals brings, so the crystal may be unstable against one.", "The values with spin–orbit coupling rest on a further run, with no atom moved and the spins started along c. All the others leave it out.", "The hull is built from a list of measured and predicted phases of these elements, in the same method. Most of those were relaxed by a learned potential and then loosely by DFT, which in a few left the potential's cell as it was.", "In our tests the cohesive energies of 22 transition metals missed by 0.4 eV per atom on average, and a compound carries its elements' errors in proportion.", "The states at the Fermi level are averaged over about 0.1 eV.", "A label such as Sc1 counts that element's sites, in the structure's order.", "The formation energy is relative to hcp Sc (ferromagnetic in r²SCAN, unlike the real metal; the moments lower that metal by about 40 meV per Sc atom), fcc Pd (ferromagnetic in r²SCAN, unlike the real metal; the moments lower that metal by about 10 meV per Pd atom) and fcc Pt.", "Our list of phases has no other structure of this formula, so none was compared."], "caution": "Some of these results are doubtful; see the notes after them.", "values": {"formation_energy_eV_per_atom": -0.62, "energy_above_hull_meV_per_atom": 27, "cohesive_energy_eV_per_atom": 4.81, "band_gap_eV": 0.0, "states_at_fermi_level_per_eV_per_atom": 0.7, "unenhanced_sommerfeld_coefficient_mJ_per_K2_per_mol_of_atoms": 1.65, "density_g_per_cm3": 5.52, "volume_Å3_per_atom": 20.98, "magnetic_order": "ferromagnetic", "kind_of_order_is_decided_in_this_method": false, "net_moment_μB_per_formula_unit": 0.79, "formation_energy_with_spin_orbit_eV_per_atom": -0.619, "band_gap_with_spin_orbit_eV": 0.0, "states_at_fermi_level_with_spin_orbit_per_eV_per_atom": 0.7, "dimensions_of_bonding": 3, "is_polar": false, "nearest_neighbours_Å": {"Sc–Pd": 2.62, "Sc–Pt": 2.75}, "neighbours": {"Sc1": "1 Pt at 2.78 Å, 2 Pd at 2.97 Å and 10 Sc at 3.13 to 3.62 Å", "Sc2": "3 Pd (1 at 2.64 and 2 at 2.98 Å), 1 Pt at 2.75 Å and 9 Sc at 3.13 to 3.62 Å", "Sc3": "3 Pd (1 at 2.62 and 2 at 3.05 Å) and 10 Sc at 3.14 to 3.55 Å", "Sc4": "1 Pd at 2.67 Å, 2 Pt at 2.87 Å and 10 Sc at 3.15 to 3.57 Å", "Pd": "9 Sc at 2.62 to 3.05 Å", "Pt": "8 Sc (2 at 2.75, 2 at 2.78 and 4 at 2.87 Å) [cube]"}, "lowest_mixture_of_other_formulas": [{"formula": "Sc2Pd", "space_group": "Fd-3m", "share_of_atoms": 0.545, "formation_energy_eV_per_atom": -0.662, "structure_is_from": "the Materials Project"}, {"formula": "Sc2Pt", "space_group": "Pnma", "share_of_atoms": 0.273, "formation_energy_eV_per_atom": -1.047, "structure_is_from": "the Materials Project"}, {"formula": "Sc", "share_of_atoms": 0.182}], "energy_above_that_mixture_meV_per_atom": 27}, "structure": {"cell": {"a": 15.988, "b": 4.769, "c": 6.383, "beta": 108.53}, "sites": [["Sc", "4i", 0.0945, 0, 0.4492], ["Sc", "4i", 0.1673, 0, 0.9667], ["Sc", "4i", 0.302, 0, 0.6971], ["Sc", "4i", 0.4706, 0, 0.217], ["Pd", "4i", 0.3168, 0, 0.2992], ["Pt", "2a", 0, 0, 0]], "relaxed_in": "r²SCAN", "before_relaxation": {"source": "a calculated one from the Alexandria database", "space_group": "C2/m", "cell": {"a": 16.022, "b": 4.754, "c": 6.448, "beta": 109.38}, "sites": [["Sc", "4i", 0.0959, 0, 0.4485], ["Sc", "4i", 0.1675, 0, 0.9641], ["Sc", "4i", 0.3033, 0, 0.7003], ["Sc", "4i", 0.4709, 0, 0.2143], ["Pd", "4i", 0.318, 0, 0.3031], ["Pt", "2a", 0, 0, 0]]}}, "notes_on_the_results": {"notes": ["The magnetic order is undecided, since the lowest states are too close to rank with confidence. DFT often gives a metal weak moments that the real one lacks, so this one's may not be real."]}, "run_times": {"relaxation_and_ground_state": ["The learned potential PET-MAD, first guess at the structure, which DFT may not use (11 atoms): 12 s on 4 vCPUs (AMD EPYC).", "r²SCAN single point, 2 runs (11 atoms): 13 s (144 k-points, light settings) and 26 s (48 k-points, spin-polarised) on 4 vCPUs (AMD EPYC).", "r²SCAN single point, 18 runs (spin-polarised): from 9 s (11 atoms, 144 k-points, light settings) to 2.3 min (44 atoms, 48 k-points, light settings) on 16 vCPUs (AMD EPYC), summing to 13 min.", "r²SCAN relaxation (11 atoms, 200 k-points, spin-polarised, 5 steps): 34 s on 16 vCPUs (AMD EPYC).", "r²SCAN single point with band energies (11 atoms, 432 k-points, bands at 338 k-points, spin-polarised): 47 s on 16 vCPUs (AMD EPYC).", "r²SCAN single point with density of states (11 atoms, 100 k-points, 800-point k-mesh for the density of states, spin-polarised): 17 s on 16 vCPUs (AMD EPYC).", "r²SCAN+SOC single point with density of states (11 atoms, 100 k-points, 800-point k-mesh for the density of states): 88 s on 16 vCPUs (AMD EPYC).", "Together these used 4.4 vCPU-hours."]}}